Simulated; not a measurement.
{"formula": "Pt7ZnGe2", "space_group": "I4/mmm", "property": "electric field gradients and quadrupole couplings", "method": {"name": "r²SCAN", "program": "dft", "known_error": "These runs use's own PAW data, which differ from the ground state's."}, "notes": ["The gradients are for atoms at rest. Vzz is the tensor's principal value of largest size. A coupling is the size of eQVzz/h, for the isotope's tabulated quadrupole moment Q (Stone, IAEA, INDC(NDS)-0833, 2021). A site's number counts its element's sites in the structure's order.", "Spin–orbit coupling is left out, which can move the gradients at and beside Pt. In our tests it moved some heavy elements' by next to nothing, and Bi's in Bi₂Se₃ by over half."], "caution": "Some of these results are doubtful; see the notes after them.", "structure": {"cell": {"a": 3.992, "c": 19.917}, "sites": [["Pt", "2a", 0, 0, 0], ["Pt", "4d", 0, 0.5, 0.25], ["Pt", "8g", 0, 0.5, 0.0969], ["Zn", "2b", 0, 0, 0.5], ["Ge", "4e", 0, 0, 0.1725]], "relaxed_in": "r²SCAN", "starting_structure": "a calculated one from the Alexandria database"}, "values": {"sites": {"Pt1": {"Vzz_1e21_V_per_m2": -7.84, "asymmetry": 0.0, "Vzz_axis": "along c"}, "Pt2": {"Vzz_1e21_V_per_m2": 8.68, "asymmetry": 0.0, "Vzz_axis": "along c"}, "Pt3": {"Vzz_1e21_V_per_m2": 7.55, "asymmetry": 0.82, "Vzz_axis": "along c"}, "Zn": {"Vzz_1e21_V_per_m2": -0.17, "asymmetry": 0.0, "isotope": "67Zn", "quadrupole_coupling_size_MHz": 0.514, "highest_NQR_line_MHz": 0.154}, "Ge": {"Vzz_1e21_V_per_m2": 0.67, "asymmetry": 0.0, "isotope": "73Ge", "quadrupole_coupling_size_MHz": 3.17, "highest_NQR_line_MHz": 0.528}}}, "ground_state": {"method": "r²SCAN", "program": "dft", "energy_above_hull_meV_per_atom": 7, "magnetic_order": "none"}, "notes_on_the_results": {"notes": ["By Löwdin's projections in the DFT code, Pt1's d orbitals hold 9.15 electrons, and dxy + dx²−y² − (dxz + dyz)/2 − dz² is +0.05, with z along the axis of Vzz; Pt2's d orbitals hold 9.02 electrons, and dxy + dx²−y² − (dxz + dyz)/2 − dz² is −0.02, with z along the axis of Vzz; Pt3's d orbitals hold 9.08 electrons, and dxy + dx²−y² − (dxz + dyz)/2 − dz² is −0.04, with z along the axis of Vzz. These counts move charge from anions to cations, so they compare only between sites with like neighbours, and to about 0.03 electron. A positive imbalance makes Vzz more positive, but uneven p orbitals, which aren't counted, often outweigh it.", "The gradient at Pt1, Pt2 and Pt3 is what is left of large parts that cancel.", "At Zn and Ge, a coarser mesh of k-points may change the gradient by up to a quarter, or by 0.04 × 10²¹ V/m² where it is small.", "We haven't compared a gradient at Pt1, Pt2 and Pt3 with measurement, so the known error doesn't cover it.", "Where the asymmetry is near 1, Vzz's sign and axis say little."]}, "run_times": {"this_property": ["r²SCAN single point with electric field gradients (10 atoms, 2,700 k-points): 3.0 min on 4 vCPUs (Intel Xeon).", "r²SCAN single point with electric field gradients on a coarser k-mesh as a check (10 atoms, 1,152 k-points): 58 s on 4 vCPUs (Intel Xeon).", "r²SCAN single point (10 atoms, 675 k-points): 32 s on 4 vCPUs (AMD EPYC).", "Together these used 18 vCPU-minutes."]}}